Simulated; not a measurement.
{"formula": "MoGaB", "space_group": "Cmcm", "property": "relaxed structure and formation energy", "method": {"name": "r²SCAN", "program": "dft", "known_error": "On alloys and other crystals with few anions or none in our tests, it missed measured formation enthalpies by 0.05 eV per atom and volumes by 1.5% on average. Its competing phases and elements may have used any of our builds. Put on one zero, their energies agreed within 0.13 meV per atom in nine of ten, but about one magnetic run in fifty ended in another state."}, "notes": ["A learned potential took the relaxation's first steps, and DFT finished it. No distortion of lower symmetry was looked for, except any that an order of spins or orbitals brings, so the crystal may be unstable against one.", "The hull is built from a list of measured and predicted phases of these elements, in the same method. Most of those were relaxed by a learned potential and then loosely by DFT, which in a few left the potential's cell as it was.", "In our tests the cohesive energies of 22 transition metals missed by 0.4 eV per atom on average, and a compound carries its elements' errors in proportion.", "The states at the Fermi level are averaged over about 0.1 eV.", "Our list of phases has no other structure of this formula, so none was compared."], "structure": {"cell": {"a": 3.231, "b": 13.757, "c": 3.132}, "sites": [["Mo", "4c", 0, 0.0896, 0.25], ["Ga", "4c", 0, 0.2987, 0.25], ["B", "4c", 0, 0.4672, 0.25]], "relaxed_in": "r²SCAN", "before_relaxation": {"source": "a calculated one from the Alexandria database", "space_group": "Cmcm", "cell": {"a": 3.253, "b": 13.891, "c": 3.15}, "sites": [["Mo", "4c", 0, 0.0891, 0.25], ["Ga", "4c", 0, 0.2992, 0.25], ["B", "4c", 0, 0.4679, 0.25]]}}, "values": {"formation_energy_eV_per_atom": -0.317, "energy_above_hull_meV_per_atom": 43, "cohesive_energy_eV_per_atom": 5.2, "band_gap_eV": 0.0, "states_at_fermi_level_per_eV_per_atom": 0.23, "unenhanced_sommerfeld_coefficient_mJ_per_K2_per_mol_of_atoms": 0.54, "density_g_per_cm3": 8.42, "volume_Å3_per_atom": 11.6, "magnetic_order": "none", "dimensions_of_bonding": 3, "is_polar": false, "nearest_neighbours_Å": {"B–B": 1.81, "Ga–B": 2.32, "Mo–B": 2.33}, "neighbours": {"Mo": "6 B (2 at 2.33 and 4 at 2.38 Å), 5 Ga (4 at 2.72 and 1 at 2.88 Å) and 6 Mo (2 at 2.92, 2 at 3.13 and 2 at 3.23 Å)", "Ga": "1 B at 2.32 Å, 4 Ga at 2.62 Å and 5 Mo (4 at 2.72 and 1 at 2.88 Å)", "B": "2 B at 1.81 Å (120° apart), 1 Ga at 2.32 Å and 6 Mo (2 at 2.33 and 4 at 2.38 Å)"}, "lowest_mixture_of_other_formulas": [{"formula": "MoGa4", "space_group": "Im-3m", "share_of_atoms": 0.417, "formation_energy_eV_per_atom": -0.175, "structure_is_by_analogy": true}, {"formula": "MoB", "space_group": "I4_1/amd", "share_of_atoms": 0.333, "formation_energy_eV_per_atom": -0.525, "structure_is_from": "the Materials Project"}, {"formula": "MoB2", "space_group": "R-3m", "share_of_atoms": 0.25, "formation_energy_eV_per_atom": -0.449, "structure_is_from": "the Materials Project"}], "energy_above_that_mixture_meV_per_atom": 43}, "notes_on_the_results": {"notes": ["The formation energy is relative to bcc Mo, α-Ga and α-rhombohedral B.", "The relaxed crystal is itself among the listed phases, one built by analogy with a form of MoAlB.", "No lower state came from starting with parallel spins.", "Its electrons could fill whole bands, but these overlap the next by at least 0.93 eV."]}, "run_times": {"relaxation_and_ground_state": ["The learned potential PET-MAD, first guess at the structure, which DFT may not use (6 atoms): 19 s on 4 vCPUs (AMD EPYC).", "r²SCAN single point, 5 runs (6 atoms): from 7 s (128 k-points, spin-polarised) to 12 s (1,200 k-points) on 4 vCPUs (AMD EPYC), summing to 48 s.", "r²SCAN relaxation (6 atoms, 540 k-points, 6 steps): 15 s on 4 vCPUs (AMD EPYC).", "r²SCAN single point with band energies (6 atoms, 630 k-points, bands at 529 k-points): 9 s on 16 vCPUs (AMD EPYC).", "Together these used 7.9 vCPU-minutes."]}}